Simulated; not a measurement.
{"step": "CH2CNH* → CH2CN* + H*", "face": "NiAl(100)", "about": "Part of a network of reactions for the thermal atomic layer deposition of NiAl on itself. The slab was cut from the crystal at rev-vdW-DF2's lattice (a = 2.881 Å), and is 8.6 Å thick, with its lowest 57% of atoms held and Al outermost. In rev-vdW-DF2 its surface energy is 26% above that of the lowest face that was tried, (110), at chemical potentials midway between those of the film's equilibria with its two neighbouring solids. In rev-vdW-DF2's tests of this slab with Cl, CO and an adatom, a finer k-mesh than the energies' moved an energy of adsorption by up to 0.02 eV (1.4%), a wider cell (where the site was the same) by 0.007 eV (0.4%), and more held layers by 0.03 eV (1.9%), where the percentages are of those energies' mean size.", "method": "Plane-wave PAW DFT in our DFT code. rev-vdW-DF2 made the structures and vibrations, from starts that learned potentials proposed, and r²SCAN+rVV10, optB88-vdW and RPBE are single points on those structures. optB88-vdW is close kin to rev-vdW-DF2, so their agreement shows little, and RPBE has no dispersion, so it binds large fragments too weakly. A star marks what is adsorbed. Each fragment is alone in its cell on a clean face, where a film that grows is crowded and rough. Energies are electronic, with no zero-point energy unless they say so. The slab is Al48Ni36, with its lowest 48 atoms held, in a cell of 1.00 nm² by 25 Å, with a dipole correction. Its k-mesh is 2×2 shifted for structures and 3×3 shifted for energies, which are extrapolated from a Gaussian smearing of 0.2 eV. Each energy had a search for lower electronic states. rev-vdW-DF2's also tested for a magnet, and the other methods have spin only where it found one. Wavenumbers are with the slab held still, so by the reduced mass the stretch of a bond to one of its atoms is too low, by up to about half where that atom is much the lighter. Reactants and products are each at their lowest found, and apart, from runs that aren't among those timed here. Free molecules and solids were relaxed in rev-vdW-DF2 too, in cells and meshes of their own, and each method has one cutoff for them and the slab. Atoms count as bonded within 1.22 times the sum of their covalent radii plus 0.1 Å, and hollows of different stacking aren't told apart.", "search": "The learned potential PET-MAD began 18 scans and 40 guesses with the bonds half made, and refined the lowest, which it also tried at 24 other places. Another learned potential climbed from 32 copies of the lowest tops. DFT tried 1 of the lowest paths, and a lower one may exist. Moves between sites and conformers are taken to be faster than the step. One calculator jumped between all these structures, which is the likely cause of any warning on its trajectory's energy.", "known_errors": ["Against 15 barriers of small molecules on Ru, Rh, Ir and NiAl, derived from measurements (three are those of functionals that match molecular beams, one of them RPBE), the mean absolute error was 0.41 eV (46% of the mean size) in rev-vdW-DF2, 0.50 (55%) in r²SCAN+rVV10, 0.35 (39%) in optB88-vdW and 0.16 (18%) in RPBE. On average rev-vdW-DF2 put the 7 from the gas 0.56 eV (77%) too low, the 5 splittings on the surface 0.29 eV (31%) too low and the 3 recombinations 0.28 eV (22%) too high. In rev-vdW-DF2, 29 differences between them of over 0.2 eV (0.87 on average) were 58% off, and 86% had the right sign. So rev-vdW-DF2 missed our pass mark (0.2 eV and 25%, with differences under 50% off and 85% right in sign). RPBE met it. Trends between faces are barely tested. No measured case had a halogen, a precursor or a large ligand, or was on Mo or a silicide.", "A random 162 steps were searched again on PET-MAD alone, about three times as hard and from another seed. In rev-vdW-DF2 its top was over 0.1 eV lower (about 14% of a typical barrier) in 24, and that much higher in 11. Only 10 of the lower ones were converged saddles that lead to the products, and those were at most 0.5 eV lower.", "As a test of the program alone, VASP made r²SCAN+rVV10 single points on the same structures for 1099 steps of smaller fragments without spin. Its barriers differed from our DFT code's by a mean 0.004 eV (0.6% of their mean size), and by at most 0.03."], "outcome": "The top is a saddle that was converged on DFT's forces, with a negative curvature along its mode. DFT relaxations from its two sides gave the structures before and after it. Those could stop at 0.05 eV/Å, so either may be a shelf and no true minimum.", "top_above_the_reactants_eV": {"rev-vdW-DF2": 1.35, "r²SCAN+rVV10": 1.54, "optB88-vdW": 1.32, "RPBE": 1.4, "range": "0.22 eV, 16% of their mean size (0.22 eV without RPBE)"}, "top_above_the_free_molecule_eV": {"rev-vdW-DF2": -2.06, "r²SCAN+rVV10": -2.14, "optB88-vdW": -2.14, "RPBE": -1.19, "range": "0.95 eV, 50% of their mean size (0.08 eV without RPBE)", "signs": "agree"}, "reaction_energy_eV": {"rev-vdW-DF2": -0.22, "r²SCAN+rVV10": -0.2, "optB88-vdW": -0.31, "RPBE": -0.11, "range": "0.20 eV, 95% of their mean size (0.11 eV without RPBE)", "signs": "agree"}, "rates": {"about": "By transition-state theory, at kT/h over the highest in free energy of the top and the two sides, with no tunnelling, diffusion or count of equivalent paths. Where two fragments meet, a constant is per site, and is to be multiplied by both coverages. The adsorbate's atoms vibrate harmonically on a rigid slab, with imaginary modes and those under 50 cm⁻¹ raised to that, which understates the entropy of what is loosely bound.", "°C": [200, 300, 400], "forward": {"rev-vdW-DF2_zero_point_change_to_the_top_eV": -0.2, "rev-vdW-DF2_prefactor_over_the_top_at_300_°C_per_s": "1.0e+13", "log10_rate_constant_per_s": {"rev-vdW-DF2": [0.7, 2.9, 4.5], "r²SCAN+rVV10": [-1.3, 1.3, 3.1], "optB88-vdW": [1.0, 3.1, 4.7], "RPBE": [0.1, 2.4, 4.1], "range": [2.3, 1.8, 1.6], "range_without_RPBE": [2.3, 1.8, 1.6]}}, "backward": {"rev-vdW-DF2_zero_point_change_to_the_top_eV": -0.05, "rev-vdW-DF2_prefactor_over_the_top_at_300_°C_per_s": "1.0e+13", "log10_rate_constant_per_s": {"rev-vdW-DF2": [-3.2, -0.3, 1.7], "r²SCAN+rVV10": [-5.0, -1.8, 0.4], "optB88-vdW": [-3.9, -0.9, 1.2], "RPBE": [-2.5, 0.2, 2.1], "range": [2.5, 2.0, 1.7], "range_without_RPBE": [1.8, 1.5, 1.3]}}, "from_the_gas": {"about": "Of an ideal gas that is trapped at every collision, and then either leaves or takes this step, on 15 sites a nm².", "collisions_per_site_and_s_at_10_Pa": [13000.0, 11000.0, 11000.0], "log10_chance_per_collision": {"rev-vdW-DF2": [0.0, 0.0, 0.0], "r²SCAN+rVV10": [0.0, 0.0, 0.0], "optB88-vdW": [0.0, 0.0, 0.0], "RPBE": [0.0, 0.0, 0.0], "range": [0.0, 0.0, 0.0], "range_without_RPBE": [0.0, 0.0, 0.0]}}}, "in_rev-vdW-DF2": {"apart": {"CH2CNH*": "C to 1 Al (×2); N to 1 Al", "CH2CN*": "C to 1 Al; C to 2 Al; N to 2 Al", "H*": "H to 1 Al"}, "along_the_path": {"before": {"eV_against_the_top_on_the_structures_mesh": -1.32, "parting_N5–H6_Å": 1.03, "bonded": "C to 1 Al (×2); N to 1 Al"}, "top": {"eV_against_the_top_on_the_structures_mesh": 0.0, "parting_N5–H6_Å": 1.61, "bonded": "C to 1 Al (×2); N to 1 Al; H to 1 Al"}, "after": {"eV_against_the_top_on_the_structures_mesh": -0.44, "parting_N5–H6_Å": 2.84, "bonded": "C to 1 Al (×2); N to 1 Al; H to 1 Al"}}, "at_the_top": {"bonds_to_the_slab_Å": {"C1–Al(s)": [2.11], "C4–Al(s)": [2.07], "N5–Al(s)": [1.91], "H6–Al(s)": [1.74]}, "own_bonds_Å": {"C1–H2": 1.1, "C1–H3": 1.1, "C1–C4": 1.45, "C4–N5": 1.3}, "bader_charge_e": -2.22, "bader_charges_e": {"C1": -0.54, "H2": 0.02, "H3": 0.03, "C4": 0.02, "N5": -1.35, "H6": -0.39}, "work_function_eV": {"clean": 4.22, "with_it": 4.42}, "largest_move_of_a_slab_atom_Å": 0.15, "wavenumbers_cm-1": "1086i 181 200 244 364 378 495 570 702 813 882 987 1063 1194 1378 1420 2953 3033", "structure_Å": "C1 0.00 0.00 2.10; H2 -0.67 -0.81 2.41; H3 0.85 0.14 2.78; C4 -0.66 1.21 1.65; N5 -0.12 2.39 1.66; H6 1.48 2.16 1.62; Al(s) 0.51 -0.55 0.13; Al(s) -1.95 1.01 0.04; Al(s) -0.28 3.40 0.05; Al(s) 2.20 1.83 0.07"}}, "notes": ["No barrier was sought between the gas and its adsorbed state."], "run_times": ["a search for a fragment's poses with the learned potential PET-MAD (90 atoms): 354 s on 16 vCPUs (Intel Xeon).", "a search for a step's saddles with the learned potential PET-MAD (90 atoms): 1,101 s on 16 vCPUs (AMD EPYC).", "rev-vdW-DF2 search for a saddle and its ends in our DFT code, with the learned potential PET-MAD choosing the steps (90 atoms): 247 s on 16 vCPUs (AMD EPYC).", "rev-vdW-DF2 relaxation of a slab in our DFT code (84 atoms): 53 s on 16 vCPUs (Intel Xeon).", "rev-vdW-DF2 single point on a slab in our DFT code, with a search for lower electronic states, 3 runs (84 to 90 atoms): 25 to 516 s each on 16 vCPUs (AMD EPYC, Intel Xeon).", "r²SCAN+rVV10 single point on a slab in our DFT code, with a search for lower electronic states, 2 runs (84 to 90 atoms): 214 to 408 s each on 16 vCPUs (Intel Xeon).", "optB88-vdW single point on a slab in our DFT code, with a search for lower electronic states, 2 runs (84 to 90 atoms): 37 to 88 s each on 16 vCPUs (AMD EPYC, Intel Xeon).", "RPBE single point on a slab in our DFT code, with a search for lower electronic states, 2 runs (84 to 90 atoms): 36 to 58 s each on 16 vCPUs (AMD EPYC, Intel Xeon).", "searches for saddles and their ends with a learned potential, and not DFT (90 atoms): 21 s on one shared H100.", "rev-vdW-DF2 force constants of an adsorbate by finite differences in our DFT code (90 atoms): 611 s on 16 vCPUs (Intel Xeon)."]}